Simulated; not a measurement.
{"formula": "Cu2Al3", "space_group": "P-3m1", "property": "orbital make-up of the electronic states", "method": {"name": "r²SCAN, with Löwdin's projections of the states", "program": "our DFT code", "known_error": "In our tests on 61 crystals, our DFT code and VASP agreed within 0.05 eV on a centre and 1 point on a share nine times in ten, but another choice of orbitals often changes a share by 10 to 60% of itself, and typically moves a centre by 0.1 eV, or by 0.3 for an early metal's d and 0.7 for a metal's p."}, "notes": ["Our DFT code projects the states on free atoms' orbitals, made orthogonal by Löwdin's method, and our own script averages over energy, so counts and shares are approximate.", "A shell's centre is the mean energy of the middle 80% of its filled states, over all its element's atoms, and its marks are the means around their 10% and 90% points. Its count includes its share of the bonds, so a formally empty shell has one too.", "Energies are from the Fermi level, and states are counted down to −12 eV, or −17 for Al 3p. A shell may have gaps between its marks, so its centre is a mean and needn't be a level. Weight in a distant band can pull a mark far out, and the centre too.", "Densities of states are of both spins, and are converged to about 5%, except beside narrow peaks and in dips. Those at the Fermi level are averaged over about 0.1 eV, so beside a steep edge they take in its tail.", "The rest of the states lies in shells that aren't named, such as most elements' outer s, or in no orbital, as between the atoms. Most metals' empty p shells aren't projected on, so their neighbours' counts and shares take in part of that weight."], "values": {"filled_shells": {"Cu 3d": {"electrons_per_atom": 9.7, "centre_eV": -4.77, "lower_mark_eV": -5.8, "upper_mark_eV": -3.8}, "Al 3p": {"electrons_per_atom": 2.4, "centre_eV": -4.37, "lower_mark_eV": -8.6, "upper_mark_eV": -1.0}}, "states_at_the_fermi_level_per_eV_per_atom": 0.19, "mean_states_per_eV_per_atom_in_ranges_from_the_fermi_level": {"−1.5 to 0 eV": 0.21, "−0.3 to 0 eV": 0.22, "0 to 0.3 eV": 0.2, "0 to 1.5 eV": 0.33}, "shares_at_the_fermi_level_percent": {"Al 3p": 63, "Cu 3d": 10, "the rest": 26}, "states_at_the_fermi_level_per_eV_per_atom_of_its_element": {"Cu 3d": 0.05, "Al 3p": 0.2}}, "structure": {"cell": {"a": 4.102, "c": 4.988}, "sites": [["Cu", "2d", "1/3", "2/3", 0.1598], ["Al", "1a", 0, 0, 0], ["Al", "2d", "1/3", "2/3", 0.6499]], "relaxed_in": "r²SCAN", "starting_structure": "a calculated one from the Materials Project"}, "ground_state": {"method": "r²SCAN", "program": "our DFT code", "energy_above_hull_meV_per_atom": 30, "magnetic_order": "none"}, "notes_on_the_results": {"notes": ["Within 1.5 eV of the Fermi level the density of states, per eV and atom and averaged over about 0.1 eV, is highest (0.50) at +1.40 eV. Within 1.5 eV of the Fermi level it is lowest (0.18) at −0.90 eV."]}, "run_times": {"this_property": ["Our DFT code, r²SCAN single point with density of states (5 atoms, 700 k-points, 4,693-point k-mesh for the density of states): 15 s on 4 vCPUs (AMD EPYC)."]}}